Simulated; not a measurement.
{"formula": "Hf2Cu", "space_group": "I4/mmm", "property": "relaxed structure and formation energy", "method": {"name": "r²SCAN", "program": "dft", "known_error": "On alloys and other crystals with few anions or none in our tests, it missed measured formation enthalpies by 0.05 eV per atom and volumes by 1.5% on average."}, "notes": ["A learned potential took the relaxation's first steps, and DFT finished it. No distortion of lower symmetry was looked for, except any that an order of spins or orbitals brings, so the crystal may be unstable against one.", "The values with spin–orbit coupling rest on a further run, with no atom moved. All the others leave it out.", "The hull is built from a list of measured and predicted phases of these elements, in the same method. Most of those were relaxed by a learned potential and then loosely by DFT, which in a few left the potential's cell as it was.", "In our tests the cohesive energies of 22 transition metals missed by 0.4 eV per atom on average, and a compound carries its elements' errors in proportion.", "The states at the Fermi level are averaged over about 0.1 eV.", "The formation energy is relative to hcp Hf and fcc Cu."], "values": {"formation_energy_eV_per_atom": -0.153, "energy_above_hull_meV_per_atom": 0, "cohesive_energy_eV_per_atom": 5.69, "band_gap_eV": 0.0, "states_at_fermi_level_per_eV_per_atom": 0.47, "unenhanced_sommerfeld_coefficient_mJ_per_K2_per_mol_of_atoms": 1.11, "density_g_per_cm3": 12.56, "volume_Å3_per_atom": 18.53, "magnetic_order": "none", "formation_energy_with_spin_orbit_eV_per_atom": -0.158, "band_gap_with_spin_orbit_eV": 0.0, "states_at_fermi_level_with_spin_orbit_per_eV_per_atom": 0.47, "dimensions_of_bonding": 3, "is_polar": false, "nearest_neighbours_Å": {"Hf–Cu": 2.83}, "neighbours": {"Hf": "4 Cu at 2.83 Å and 9 Hf (4 at 3.06, 4 at 3.16 and 1 at 3.48 Å)", "Cu": "8 Hf at 2.83 Å and 4 Cu at 3.16 Å [distorted cuboctahedron]"}, "lowest_mixture_of_other_formulas": [{"formula": "Hf5Cu3", "space_group": "P4/mmm", "share_of_atoms": 0.889, "formation_energy_eV_per_atom": -0.126, "structure_is_from": "Alexandria"}, {"formula": "Hf", "share_of_atoms": 0.111}], "energy_above_that_mixture_meV_per_atom": -41}, "measured": ["Measured at an unlisted temperature: a = 3.170 Å and c = 11.133 Å (Transactions of the Metallurgical Society of AIME 224, 195, 1962; COD 1524980). The relaxed volume is 0.6% smaller. In the measured cell, the relaxed fractional coordinates put every atom within 0.05 Å of its measured place.", "The measured melting point is 1583 K, from an assessed phase diagram (assessed by the Alloy Phase Diagram Program).", "Measured: volume 18.64 Å³/atom (diffraction)."], "structure": {"cell": {"a": 3.159, "c": 11.143}, "sites": [["Hf", "4e", 0, 0, 0.344], ["Cu", "2a", 0, 0, 0]], "relaxed_in": "r²SCAN", "before_relaxation": {"source": "a measured one from the Crystallography Open Database", "space_group": "I4/mmm", "cell": {"a": 3.17, "c": 11.133}, "sites": [["Hf", "4e", 0, 0, 0.34], ["Cu", "2a", 0, 0, 0]]}}, "notes_on_the_results": {"notes": ["Learned potentials relaxed some other structures of this formula and put them higher, and DFT didn't calculate them. The nearest is in space group C2/m, and is estimated to lie about 80 meV per atom higher.", "The relaxed crystal is itself among the listed phases, one from the Materials Project, and the Materials Project or the COD lists a sample in its space group.", "No lower state came from starting with parallel spins."]}, "run_times": {"relaxation_and_ground_state": ["r²SCAN single point, 4 runs (3 atoms): from 3 s (576 k-points, light settings) to 12 s (576 k-points, spin-polarised, light settings) on 4 vCPUs, summing to 33 s.", "r²SCAN relaxation (3 atoms, 800 k-points, 6 steps): 18 s on 4 vCPUs (AMD EPYC).", "r²SCAN relaxation (3 atoms, 3,888 k-points, 5 steps): 20 s on 16 vCPUs (AMD EPYC).", "r²SCAN single point with band energies (3 atoms, 800 k-points, bands at 346 k-points): 13 s on 4 vCPUs (Intel Xeon).", "r²SCAN single point with density of states (3 atoms, 3,087 k-points): 17 s on 4 vCPUs (Intel Xeon).", "r²SCAN+SOC single point with density of states (3 atoms, 3,087 k-points): 54 s on 16 vCPUs (Intel Xeon).", "Together these used 25 vCPU-minutes."]}}